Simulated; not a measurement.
{"formula": "Ta(NH3)3F5", "space_group": "P2_1/c", "property": "effective masses", "method": {"name": "r²SCAN+rVV10 without spin–orbit coupling or phonons, as the bare bands' conductivity masses, averaged over each edge's carriers at 300 K", "program": "The DFT code and BoltzTraP2 26.3.1"}, "notes": ["A carrier's mass is the harmonic mean over directions.", "The distance to the next band is the least at one k-point, among the states within 0.1 eV of the edge.", "A density-of-states mass gives the effective density of states at 300 K, and can lie under the conductivity mass where a band isn't parabolic.", "Spin–orbit coupling on its heavy atoms can change the masses markedly.", "Values are capped at 50 mₑ. A heavier mass is only rough, and the interpolation's noise can make it far too light.", "Coordinates of k are in the reciprocal axes of the conventional cell.", "The remaining notes are on the crystal's structure and ground state.", "In a crystal of molecules, the gap in r²SCAN+rVV10 was typically 35 to 45% narrower than by G₀W₀ in our tests."], "caution": "Some of these results are doubtful; see the notes after them.", "values": {"electron_mass_mₑ": 14, "electron_masses_by_direction_mₑ": {"along b": 8.7, "along c": 12, "normal to the bc plane": "over 50"}, "electron_density_of_states_mass_mₑ": 10, "effective_density_of_conduction_states_at_300_K_per_cm3": 8.3e+20, "conduction_bottom_at": "zone-boundary point k = (0.5, 0, 0)", "distance_to_the_next_conduction_band_eV": 0.0, "hole_mass_mₑ": 10, "hole_masses_by_direction_mₑ": {"along b": 5.7, "along a": 9.6, "normal to the ab plane": "over 50"}, "hole_density_of_states_mass_mₑ": 13, "effective_density_of_valence_states_at_300_K_per_cm3": 1.2e+21, "valence_top_at": "Γ", "distance_to_the_next_valence_band_eV": 0.0}, "structure": {"cell": {"a": 5.058, "b": 11.504, "c": 10.073, "beta": 94.99}, "sites": [["Ta", "4e", 0.0386, 0.137, 0.2275], ["N", "4e", 0.1681, 0.6515, 0.4826], ["N", "4e", 0.2128, 0.2021, 0.639], ["N", "4e", 0.2984, 0.0026, 0.3444], ["H", "4e", 0.0598, 0.609, 0.5483], ["H", "4e", 0.1629, 0.1294, 0.6889], ["H", "4e", 0.18, 0.1907, 0.5388], ["H", "4e", 0.2045, 0.7327, 0.52], ["H", "4e", 0.2369, 0.5152, 0.9359], ["H", "4e", 0.2987, 0.5735, 0.7931], ["H", "4e", 0.3463, 0.6102, 0.4827], ["H", "4e", 0.4115, 0.2142, 0.6603], ["H", "4e", 0.4881, 0.0337, 0.3554], ["F", "4e", 0.1356, 0.0113, 0.8202], ["F", "4e", 0.1501, 0.5972, 0.108], ["F", "4e", 0.2403, 0.7547, 0.2636], ["F", "4e", 0.2547, 0.2219, 0.3644], ["F", "4e", 0.3132, 0.0848, 0.1182]], "relaxed_in": "r²SCAN+rVV10", "starting_structure": "a calculated one from the Materials Project"}, "ground_state": {"method": "r²SCAN+rVV10", "program": "dft", "energy_above_hull_meV_per_atom": 0, "magnetic_order": "none"}, "notes_on_the_results": {"notes": ["Electrons, whose edge lies at the zone-boundary point k = (0.5, 0, 0): 8.66 mₑ along b, 12.3 along c and 80 normal to the bc plane, with a harmonic mean of 14.3. Their density-of-states mass, with all bands and valleys, is 10.3 mₑ. At the edge's own wavevector, the next band lies 0.10 eV higher. Among the states within 0.1 eV of the edge, that vertical distance falls to zero.", "Holes, whose edge lies at Γ: 5.67 mₑ along b, 9.59 along a and 55 normal to the ab plane, with a harmonic mean of 10.0. Their density-of-states mass, with all bands and valleys, is 13.3 mₑ. Two bands meet at the edge."], "on_the_method": {"known_error": "We have no test on crystals of molecules or on bands as narrow as its electrons' and holes', whose masses depend strongly on the functional, and whose real carriers often hop as small polarons."}}, "run_times": {"this_property": ["r²SCAN+rVV10 single point with band energies, 6 runs (72 atoms, 20 k-points): from 10 s (bands at 2 k-points) to 2.2 min (bands at 320 k-points) on 16 vCPUs, summing to 7.2 min.", "BoltzTraP2, band interpolation and Boltzmann transport (72 atoms, 12 bands, 312 irreducible k-points): 5 s on 4 vCPUs (AMD EPYC).", "Together these used 1.9 vCPU-hours."]}}